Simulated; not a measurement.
{"formula": "Ba3Zr2TiO9", "space_group": "P-3m1", "property": "surface energy and band edges", "of": {"face": "(1 0 -1 0)", "terminations": ["half a plane of O, with BaTiO at 0.82 Å beneath it as cut", "half a plane of O, with BaZrO at 0.85 Å, 2 O at 1.71 Å and BaZrO at 2.57 Å beneath it as cut"]}, "method": {"name": "r²SCAN on a slab, with HSE06 for the band edges that are marked so", "program": "dft", "known_error": "In our tests on ten faces, ionisation energies were on average 0.4 eV off in HSE06 and 0.8 in r²SCAN, and up to 1.1 and 1.7 too low (MgO), and seven faces' affinities 0.3 and 0.4 eV off on average, and up to 0.9 and 1.2; the surface energy is untested."}, "notes": ["The cut leaves half of one plane on each side, and a face that ends in a whole plane can have very different values.", "The cut breaks 23.9 Ba–O (2.90 to 2.94 Å), 4.8 Ti–O (1.99 Å) and 4.8 Zr–O (2.09 to 2.11 Å) bonds per nm², for the two new faces together.", "The slab's two sides differ, so its energy and stress are their means, and any pair of numbers is in the order of the terminations.", "The slab is bare and stoichiometric. A learned potential (PET-OMat) chose its cut and starting positions, from which r²SCAN relaxed it, with its middle held. A reconstruction may have been missed.", "The remaining notes are on the crystal's structure and ground state.", "In a wide-gap oxide of Ti, V, Nb, Ta, Mo or W, the gap in r²SCAN is typically 0 to 15% below the measured edge of absorption, by our tests."], "caution": "Some of these results are doubtful; see the notes after them.", "values": {"mean_surface_energy_J_per_m2": 1.21, "ionisation_energy_eV": [6.06, 6.4], "electron_affinity_eV": [3.06, 3.4], "ionisation_energy_hse06_eV": [6.79, 7.12], "electron_affinity_hse06_eV": [2.73, 3.07], "mean_tensile_surface_stress_averaged_over_directions_N_per_m": -0.2, "outer_atoms_move_out_from_slab_middle_A": [{"O": 0.29}, {"O": 0.39}]}, "structure": {"cell": {"a": 5.841, "c": 7.16}, "sites": [["Ba", "1a", 0, 0, 0], ["Ba", "2d", "1/3", "2/3", 0.3361], ["Zr", "2d", "1/3", "2/3", 0.8273], ["Ti", "1b", 0, 0, 0.5], ["O", "3e", 0.5, 0, 0], ["O", "6i", 0.1612, 0.8388, 0.6597]], "relaxed_in": "r²SCAN", "starting_structure": "a calculated one from the Alexandria database", "slab": {"atoms": 60, "thickness_A": 20.2, "surface_cell": {"a": 5.84, "b": 7.16, "gamma": 90.0}}}, "ground_state": {"method": "r²SCAN", "program": "dft", "energy_above_hull_meV_per_atom": 3, "magnetic_order": "none"}, "notes_on_the_results": {"notes": ["Relaxing moves O atoms by up to 1.6 Å, so the values are of a face that has rearranged, and may no longer end as it was cut."]}, "run_times": {"this_property": ["The learned potential PET-OMat, first guess at the structure, which DFT may not use (15 atoms): 10 s on 4 vCPUs (Intel Xeon).", "The learned potential PET-OMat, screening and relaxations of candidate slabs, 4 runs (at most 128 atoms): from 37 s (1 face) to 6.2 min (12 faces) on 16 vCPUs (Intel Xeon), summing to 9.8 min.", "r²SCAN single point, 10 runs (cell with vacuum): from 18 s (45 atoms, 6 k-points) to 93 s (75 atoms, 16 k-points) on 16 vCPUs (Intel Xeon), summing to 9.4 min.", "r²SCAN single point, 4 runs: from 21 s (15 atoms, 60 k-points) to 73 s (60 atoms, 3 k-points, cell with vacuum) on 4 vCPUs (Intel Xeon), summing to 2.4 min.", "r²SCAN relaxation in a fixed cell, 6 runs (cell with vacuum): from 38 s (45 atoms, 9 k-points, 8 steps) to 2.1 min (90 atoms, 6 k-points, 7 steps) on 16 vCPUs (Intel Xeon), summing to 7.8 min.", "r²SCAN single point with band energies, 3 runs (cell with vacuum): from 2.7 min (75 atoms, 16 k-points, bands at 18 k-points) to 3.6 min (60 atoms, 12 k-points, bands at 29 k-points) on 16 vCPUs (Intel Xeon), summing to 9.7 min.", "r²SCAN single point with band energies (15 atoms, 36 k-points, bands at 1 k-point): 9 s on 4 vCPUs (Intel Xeon).", "HSE06 single point with band energies (15 atoms, 36 k-points, bands at 2 k-points): 26 s on 16 vCPUs (Intel Xeon).", "HSE06 single point, 3 runs (cell with vacuum): from 94 s (45 atoms, 9 k-points) to 2.6 min (60 atoms, 3 k-points) on 16 vCPUs (Intel Xeon), summing to 6.0 min.", "Together these used 12 vCPU-hours.", "These runs were for 3 cuts of its faces together."]}}